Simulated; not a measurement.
{"formula": "Hf3FePt12", "space_group": "P4/mmm", "property": "electric field gradients and quadrupole couplings", "method": {"name": "r²SCAN", "program": "dft", "known_error": "These runs use the DFT code's usual PAW data, as the ground state did."}, "notes": ["The gradients are for atoms at rest. Vzz is the tensor's principal value of largest size. A coupling is the size of eQVzz/h, for the isotope's tabulated quadrupole moment Q (Stone, IAEA, INDC(NDS)-0833, 2021). A site's number counts its element's sites in the structure's order.", "Spin–orbit coupling is left out, which can move the gradients at and beside Hf and Pt. In our tests it moved some heavy elements' by next to nothing, and Bi's in Bi₂Se₃ by over half.", "The remaining notes are on the crystal's structure and ground state.", "r²SCAN can give a metal moments that are too large, or that the real one lacks, and can choose the wrong order."], "caution": "Some of these results are doubtful; see the notes after them.", "values": {"sites": {"Hf1": {"Vzz_1e21_V_per_m2": null}, "Hf2": {"Vzz_1e21_V_per_m2": -0.37, "asymmetry": 0.05, "isotope": "177Hf", "quadrupole_coupling_size_MHz": 29.8, "highest_NQR_line_MHz": 6.39}, "Fe": {"Vzz_1e21_V_per_m2": 0.95, "asymmetry": 0.96}, "Pt1": {"Vzz_1e21_V_per_m2": -9.61, "asymmetry": 0.01, "Vzz_axis": "along c"}, "Pt2": {"Vzz_1e21_V_per_m2": -5.41, "asymmetry": 0.21, "Vzz_axis": "along c"}, "Pt3": {"Vzz_1e21_V_per_m2": -9.48, "asymmetry": 0.0, "Vzz_axis": "along c"}, "Pt4": {"Vzz_1e21_V_per_m2": -8.91, "asymmetry": 0.13, "Vzz_axis": "at right angles to c"}, "Pt5": {"Vzz_1e21_V_per_m2": -7.06, "asymmetry": 0.19, "Vzz_axis": "at right angles to c"}}}, "structure": {"cell": {"a": 3.982, "c": 15.885}, "sites": [["Hf", "1a", 0, 0, 0], ["Hf", "2g", 0, 0, 0.2559], ["Fe", "1b", 0, 0, 0.5], ["Pt", "1c", 0.5, 0.5, 0], ["Pt", "1d", 0.5, 0.5, 0.5], ["Pt", "2h", 0.5, 0.5, 0.2525], ["Pt", "4i", 0, 0.5, 0.1264], ["Pt", "4i", 0, 0.5, 0.3792]], "relaxed_in": "r²SCAN", "starting_structure": "a calculated one from the Alexandria database"}, "ground_state": {"method": "r²SCAN", "program": "dft", "energy_above_hull_meV_per_atom": 0, "magnetic_order": "antiferromagnetic"}, "notes_on_the_results": {"notes": ["In 10²¹ V/m², Vzz comes out as −0.34 (asymmetry 0.15) at Hf1. That isn't given as a value, since it changes much with the k-points.", "At Pt2, a coarser mesh of k-points changes the gradient by 7%.", "By Löwdin's projections in the DFT code, Pt1's d orbitals hold 8.97 electrons, and dxy + dx²−y² − (dxz + dyz)/2 − dz² is −0.01, with z along the axis of Vzz; Pt3's d orbitals hold 8.97 electrons, and dxy + dx²−y² − (dxz + dyz)/2 − dz² is −0.01, with z along the axis of Vzz; Pt4's d orbitals hold 8.98 electrons, and dxy + dx²−y² − (dxz + dyz)/2 − dz² is −0.01, with z along the axis of Vzz. These counts move charge from anions to cations, so they compare only between sites with like neighbours, and to about 0.03 electron. A positive imbalance makes Vzz more positive, but uneven p orbitals, which aren't counted, often outweigh it.", "The gradient at Pt1, Pt2, Pt3, Pt4 and Pt5 is what is left of large parts that cancel.", "At Hf2 and Fe, a coarser mesh of k-points may change the gradient by up to a quarter, or by 0.04 × 10²¹ V/m² where it is small.", "We haven't compared a gradient at Pt1, Pt2, Pt3, Pt4 and Pt5 with measurement, so the known error doesn't cover it.", "The gradients are those of the magnetic state, whose order, uneven filling of the orbitals or slight distortion can give a site a gradient or an asymmetry that the structure's symmetry forbids. Where it makes a site's atoms differ, the largest is given. Vzz runs from −7.06 to −6.71 at Pt5. An NQR line leaves out the hyperfine field of that order, which would split it.", "Where the asymmetry is near 1, Vzz's sign and axis say little."]}, "run_times": {"this_property": ["r²SCAN single point with electric field gradients (32 atoms, 200 k-points, spin-polarised): 2.5 min on 16 vCPUs (Intel Xeon).", "r²SCAN single point with electric field gradients on a coarser k-mesh as a check (32 atoms, 112 k-points, spin-polarised): 5.6 min on 16 vCPUs (Intel Xeon).", "r²SCAN single point (32 atoms, 288 k-points, spin-polarised): 3.6 min on 16 vCPUs (AMD EPYC).", "Together these used 3.1 vCPU-hours."]}}